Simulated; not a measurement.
{"formula": "Na2LiFeN2", "space_group": "Ibam", "property": "one free layer's structure and bands, and the energy to peel it off the crystal", "method": {"name": "r²SCAN+rVV10", "program": "dft", "known_error": "Layers with moments or a Hubbard U are all but untested against measurement, and in our tests of r²SCAN+rVV10 on others its exfoliation energies lay within the wide scatter of measurements for three crystals and 35% under the one measurement for a fourth, and of gapless layers only graphene has been compared, whose work function it put 0.3 eV too low."}, "notes": ["The layer's values leave out spin–orbit coupling.", "The free layer keeps the order of spins that it has within the crystal, and no other was tried.", "r²SCAN can give a metal moments that the real one lacks, so the layer's may be false, and so may the bands that it has with them.", "The layer was relaxed with about 14 Å of vacuum between its images, keeping its symmetry, and wasn't tested for distortions or unstable vibrations. Its cell is converged to about 0.3% by its stress, with any steps made between relaxations in fixed cells.", "The space group and the ground state are the bulk crystal's, as are the sizes of the errors in the later notes, though their warnings about the method hold for the layer too.", "The remaining notes are on the crystal's structure and ground state.", "Without a U, r²SCAN+rVV10 may turn an insulating nitride with moments into a metal: in our tests HSE06 opened a gap of over 0.3 eV in 12 of 40 such metals.", "r²SCAN+rVV10 can give a metal moments that are too large, or that the real one lacks, and can choose the wrong order."], "caution": "Some of these results are doubtful; see the notes after them.", "values": {"exfoliation_energy_meV_per_Å2": 30.0, "exfoliation_energy_meV_per_atom": 58, "layer_band_gap_eV": 0.0, "layer_states_at_fermi_level_per_eV_per_atom": 0.36, "layer_work_function_eV": 2.55, "layer_magnetic_order": "antiferromagnetic", "layer_thickness_between_outermost_nuclei_Å": 4.45, "layer_strain_when_freed_percent": {"least": -0.8, "greatest": -0.1}, "layer_spacing_in_the_crystal_Å": 8.21, "shortest_contact_between_layers_Å": 4.25}, "structure": {"free_layer": {"layer_group_in_its_standard_setting": "pmaa", "cell": {"a": 4.703, "b": 9.7, "gamma": 90.0}, "columns": ["element", "x", "y", "height_Å", "moment_within_its_sphere_μB"], "atoms": [["Na", 0.0, 0.118, -2.226, 0.0], ["Na", 0.0, 0.618, -2.226, 0.0], ["Na", 0.5, 0.382, -2.226, 0.0], ["Na", 0.5, 0.882, -2.226, 0.0], ["Na", 0.0, 0.382, 2.226, 0.0], ["Na", 0.0, 0.882, 2.226, 0.0], ["Na", 0.5, 0.118, 2.226, 0.0], ["Na", 0.5, 0.618, 2.226, 0.0], ["Li", 0.25, 0.0, 0.0, 0.0], ["Li", 0.25, 0.5, 0.0, 0.0], ["Li", 0.75, 0.0, 0.0, 0.0], ["Li", 0.75, 0.5, 0.0, 0.0], ["Fe", 0.25, 0.25, 0.0, -2.66], ["Fe", 0.25, 0.75, 0.0, 2.66], ["Fe", 0.75, 0.25, 0.0, 2.66], ["Fe", 0.75, 0.75, 0.0, -2.66], ["N", 0.0, 0.364, -1.026, 0.0], ["N", 0.0, 0.864, -1.026, 0.0], ["N", 0.5, 0.136, -1.026, 0.0], ["N", 0.5, 0.636, -1.026, 0.0], ["N", 0.0, 0.136, 1.026, 0.0], ["N", 0.0, 0.636, 1.026, 0.0], ["N", 0.5, 0.364, 1.026, 0.0], ["N", 0.5, 0.864, 1.026, 0.0]], "relaxed_in": "r²SCAN+rVV10"}, "bulk_crystal": {"cell": {"a": 4.887, "b": 16.429, "c": 4.708}, "sites": [["Na", "8j", 0.2557, 0.3577, 0], ["Li", "4a", 0, 0, 0.25], ["Fe", "4b", 0.5, 0, 0.25], ["N", "8j", 0.2255, 0.5579, 0]], "relaxed_in": "r²SCAN+rVV10", "starting_structure": "a calculated one from the Alexandria database"}}, "ground_state": {"method": "r²SCAN+rVV10", "program": "dft", "energy_above_hull_meV_per_atom": 53, "magnetic_order": "antiferromagnetic"}, "notes_on_the_results": {"notes": ["Those differ slightly, which adds to the error of any difference between the runs, and can by itself fail a check.", "The cell given is the layer's magnetic one, with 2 times the area of its chemical cell.", "The shortest contact between the crystal's layers is Na–Na, which may be partly a chemical bond, unlike those in the van der Waals crystals of our tests."]}, "run_times": {"this_property": ["r²SCAN+rVV10 single point, 5 runs (24 atoms, 576 k-points, spin-polarised): 49 s to 3.2 min each on 16 vCPUs, summing to 9.5 min.", "r²SCAN+rVV10 single point, 2 runs (24 atoms, 72 k-points, spin-polarised, cell with vacuum): 2.2 to 4.5 min each on 16 vCPUs (Intel Xeon).", "r²SCAN+rVV10 relaxation in a fixed cell, 4 runs (24 atoms, 72 k-points, spin-polarised, cell with vacuum): from 2.1 min to 5.0 min (both of those: 4 steps) on 16 vCPUs, summing to 16 min.", "r²SCAN+rVV10 single point with band energies (24 atoms, 72 k-points, bands at 86 k-points, spin-polarised, cell with vacuum): 3.2 min on 16 vCPUs (Intel Xeon).", "Together these used 9.5 vCPU-hours."]}}